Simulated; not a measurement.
{"formula": "Yb2Te5O13", "space_group": "P-1", "property": "magnetic ordering temperature, exchange couplings and magnons", "method": {"name": "r²SCAN+rVV10 fit to collinear orders' energies, with a classical Monte Carlo", "program": "The DFT code and UppASD 6.0.2", "known_error": "Our tests had too few crystals with such spins to give its error."}, "notes": ["These values belong to the calculated collinear order, which may well not be the real one, and another order would have others.", "The couplings are from the energies of collinear orders, with the relaxed crystal held. 25 runs were made, in cells of up to 80 atoms. The k-meshes have 18 to 36 points.", "The Curie–Weiss temperature is much rougher than an ordering temperature, and can have the wrong sign where couplings compete.", "With the same couplings, quantum spins S would have mean-field and Curie–Weiss temperatures (S + 1)/S times as large as these classical ones.", "An element's sites are numbered as they come in the structure.", "The remaining notes are on the crystal's structure and ground state.", "r²SCAN binds trivalent Yb too weakly, by about 0.6 eV for each Yb atom beyond its usual error, and divalent YbCl₂ by 0.4, in our tests against measurement. It also puts Yb's filled 4f levels too high, which narrows the gap of a compound of divalent Yb or closes it.", "Beside the open 4f shell of trivalent Ce, Eu or Yb, the gap in r²SCAN+rVV10 usually opens at the 4f levels, and was 4 to 8 times too narrow in our tests on five oxides.", "r²SCAN+rVV10 can choose the wrong magnetic order, or give one to a crystal that really has none."], "caution": "The crystal's structure or ground state is in some doubt; see the notes after the results.", "structure": {"cell": {"a": 6.854, "b": 8.581, "c": 10.42, "alpha": 88.43, "beta": 86.63, "gamma": 74.73}, "sites": [["Yb", "2i", 0.0005, 0.2603, 0.2614], ["Yb", "2i", 0.4486, 0.4709, 0.3195], ["Te", "2i", 0.1271, 0.3494, 0.6047], ["Te", "2i", 0.1573, 0.804, 0.1348], ["Te", "2i", 0.2728, 0.396, 0.9811], ["Te", "2i", 0.2912, 0.8804, 0.4706], ["Te", "2i", 0.4362, 0.905, 0.8027], ["O", "2i", 0.0426, 0.3515, 0.0648], ["O", "2i", 0.0578, 0.8215, 0.5362], ["O", "2i", 0.0626, 0.2696, 0.7802], ["O", "2i", 0.0624, 0.0162, 0.1915], ["O", "2i", 0.1272, 0.4924, 0.3981], ["O", "2i", 0.2337, 0.4995, 0.6845], ["O", "2i", 0.3137, 0.7351, 0.7905], ["O", "2i", 0.3275, 0.2241, 0.2782], ["O", "2i", 0.3367, 0.7391, 0.2678], ["O", "2i", 0.3369, 0.5132, 0.1154], ["O", "2i", 0.3448, 0.9847, 0.6228], ["O", "2i", 0.4588, 0.1921, 0.0171], ["O", "2i", 0.4676, 0.6724, 0.4981]], "relaxed_in": "r²SCAN+rVV10", "starting_structure": "a measured one from the Crystallography Open Database"}, "values": {"neel_temperature_K": null}, "ground_state": {"method": "r²SCAN+rVV10", "program": "dft", "energy_above_hull_meV_per_atom": 1, "magnetic_order": "antiferromagnetic", "kind_of_order_is_decided_in_this_method": false}, "notes_on_the_results": {"notes": ["Because of the f moments of Yb, none of the figures below is given as a value.", "They are fitted to E = −Σ J e·e over pairs of unit vectors, so a positive J favours parallel spins. There are 16 couplings, out to 7.6 Å, which take in those of longer bonds. Of the couplings, 5 are too small to tell from none, and taken as none. The fit misses the energies by 0.00 meV per spin, where those energies span 0.57 meV per spin. The spins are Yb1 1.0 and Yb2 1.0 μB, by the orders' net moments. Spin–orbit coupling is left out, and the functional describes the f moments of Yb badly, so what follows may be far from the truth.", "The chief couplings in meV, each with the first atom's number of such neighbours and how their spins lie: Yb1–Yb2 −0.18 (1 at 3.76 Å, opposed), −0.32 (1 at 4.03 Å, opposed), +0.01 (1 at 5.39 Å, parallel), +0.04 (1 at 6.69 Å, opposed), +0.01 (1 at 6.76 Å, parallel), 0.00 (1 at 7.01 Å, parallel); Yb1–Yb1 −0.02 (1 at 6.54 Å, opposed), +0.02 (1 at 6.73 Å, opposed), +0.02 (2 at 6.85 Å, parallel); Yb2–Yb2 +0.01 (2 at 6.85 Å, parallel), +0.02 (1 at 6.93 Å, opposed).", "All of one atom's couplings add up to: Yb1 +0.51, Yb2 +0.48 meV. In such a sum each counts as positive where it favours this order. In the model, parallel spins lie 0.45 meV per spin above this order, with the structure held.", "Cooled in UppASD, the model ends in another collinear order, 0.05 meV per spin below this order. That gain is 15.9% of the cooled state's energy. In that state the Yb1–Yb2 pairs at 6.69 Å that are opposed in this order have a mean cosine of +1.00, and the Yb1–Yb1 pairs at 6.73 Å that are opposed in this order have a mean cosine of +1.00.", "In a classical Monte Carlo (UppASD) the cooled state orders at 0.89 K, against 2.3 K in mean field. That state isn't the collinear order that was calculated. The Curie–Weiss temperature is −1.5 K for these classical spins.", "The remaining notes are on the crystal's structure and ground state.", "The magnetic order is undecided, since the lowest states are too close to rank with confidence.", "The ground state's band edges weren't searched for again with spin–orbit coupling, so its gap with that may be too wide."]}, "run_times": {"this_property": ["r²SCAN+rVV10 single point, 25 runs (spin-polarised): from 38 s (40 atoms, 36 k-points) to 4.2 min (80 atoms, 3×3×3 k-mesh) on 16 vCPUs (AMD EPYC), summing to 37 min.", "UppASD, classical Heisenberg Monte Carlo temperature scan with the model's ground state (4 spins and 19 couplings per cell, supercells of some thousands of spins): 35 s on 16 vCPUs (AMD EPYC).", "Together these used 9.9 vCPU-hours."]}}